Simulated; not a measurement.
{"formula": "Fr2VCl6", "space_group": "I4/mmm", "property": "relaxed structure and formation energy", "method": {"name": "r²SCAN+U+rVV10 (U = 1 eV on V)", "program": "dft", "known_error": "On oxides and halides with a U in our tests, it missed measured formation enthalpies by 0.03 eV per atom and volumes by 2% on average."}, "notes": ["DFT took every step of the relaxation. No distortion of lower symmetry was looked for, except any that an order of spins or orbitals brings, so the crystal may be unstable against one.", "The values with spin–orbit coupling rest on a further run, with no atom moved and the spins started along c. All the others leave it out.", "The hull is built from a list of measured and predicted phases of these elements, in the same method. Most of those were relaxed by a learned potential and then loosely by DFT, which in a few left the potential's cell as it was.", "The energies of the metals with a U, and of O₂, F₂ and Cl₂, each have a shift that is fitted to measured formation enthalpies.", "A label such as Cl1 counts that element's sites, in the structure's order.", "The formation energy is relative to bcc Fr (a calculated form, as the solid has never been made), V's fitted energy and Cl₂'s fitted energy.", "Nearly all the compounds of Fr from which the hull is built are copies of like elements' compounds, so a missing competing phase is likelier than usual.", "Francium has no stable isotope, so this crystal is radioactive.", "In our tests on five chlorides and bromides, the gap in r²SCAN with a U was up to 1.5 eV too narrow.", "r²SCAN+U+rVV10 can choose the wrong magnetic order, or give one to a crystal that really has none.", "A U can give moments to a compound with one d electron that really has none, as it does the metal SrVO₃, and VO₂, whose ions really pair.", "With a U, an order of the d orbitals can distort a crystal far more than it really does."], "caution": "Some of these results are doubtful; see the notes after them.", "values": {"formation_energy_eV_per_atom": -1.798, "energy_above_hull_meV_per_atom": 0, "band_gap_eV": 1.03, "gap_is_direct": true, "least_direct_gap_eV": 1.03, "density_g_per_cm3": 4.34, "volume_Å3_per_atom": 30.16, "magnetic_order": "ferromagnetic", "kind_of_order_is_decided_in_this_method": false, "net_moment_μB_per_formula_unit": 1.0, "formation_energy_with_spin_orbit_eV_per_atom": -1.798, "band_gap_with_spin_orbit_eV": 1.02, "dimensions_of_bonding": 3, "is_polar": false, "nearest_neighbours_Å": {"V–Cl": 2.32, "Fr–Cl": 3.62}, "neighbours": {"Fr": "12 Cl (4 at 3.62 and 8 at 3.65 Å) [FrCl₁₂ cuboctahedron]", "V": "6 Cl (4 at 2.32 and 2 at 2.34 Å) [VCl₆ octahedron]", "Cl1": "1 V at 2.34 Å and 4 Fr at 3.62 Å", "Cl2": "1 V at 2.32 Å and 4 Fr at 3.65 Å"}, "lowest_mixture_of_other_formulas": [{"formula": "Fr3V2Cl9", "space_group": "P6_3/mmc", "share_of_atoms": 0.622, "formation_energy_eV_per_atom": -1.905, "structure_is_by_analogy": true}, {"formula": "Fr3VCl7", "space_group": "P4/mbm", "share_of_atoms": 0.244, "formation_energy_eV_per_atom": -1.846, "structure_is_by_analogy": true}, {"formula": "FrCl5", "space_group": "C2/m", "share_of_atoms": 0.133, "formation_energy_eV_per_atom": -0.857, "structure_is_by_analogy": true}], "energy_above_that_mixture_meV_per_atom": -47}, "structure": {"cell": {"a": 7.224, "c": 10.401}, "sites": [["Fr", "4d", 0, 0.5, 0.25], ["V", "2a", 0, 0, 0], ["Cl", "4e", 0, 0, 0.2252], ["Cl", "8h", 0.2268, 0.2268, 0]], "relaxed_in": "r²SCAN+U+rVV10 (U = 1 eV on V)", "before_relaxation": {"source": "a guess, made by putting other elements into another crystal's structure, with its cell estimated from like compounds, by learned potentials and a fit to DFT's volumes", "space_group": "Fm-3m", "cell": {"a": 10.656}, "sites": [["Fr", "8c", 0.25, 0.25, 0.25], ["V", "4a", 0, 0, 0], ["Cl", "24e", 0.2209, 0, 0]]}}, "notes_on_the_results": {"notes": ["The crystal's relaxation began in space group Fm-3m with 9 atoms in the primitive cell, and didn't keep that symmetry.", "No other structure of this formula was found to lie lower.", "The magnetic order is undecided, since the lowest states are too close to rank with confidence. The spins lie 7.2 Å or more apart and hardly couple, so they would be paramagnetic at all but the lowest temperatures.", "The gap depends on the order: in r²SCAN+U+rVV10 and on the same k-points, another state, with opposed spins and no net moment, has a gap that is 0.20 eV wider.", "Occupations of the d shells' natural orbitals, out of 1 for each spin, with U = 1 eV on V: V, majority 0.99, 0.43, 0.39, 0.21, 0.20 and minority 0.35, 0.34, 0.16 × 2, 0.11.", "The electrons with a U may settle in several states, and this is the lowest that a search found in this cell. The orbitals with a U have less symmetry than the starting structure, and the atoms were free to follow.", "The band gap is direct, at the zone-boundary point k = (0, 0, 1). Both edges of the gap belong to the majority spin. Here k is in the reciprocal axes of the conventional cell."]}, "run_times": {"relaxation_and_ground_state": ["r²SCAN+U+rVV10 single point, 13 runs: from 19 s (9 atoms, 48 k-points, spin-polarised, light settings) to 93 s (9 atoms, 48 k-points, spin-polarised) on 4 vCPUs (Intel Xeon), summing to 9.1 min.", "r²SCAN+U+rVV10 single point, 2 runs (18 atoms, spin-polarised, light settings): 9 s (32 k-points) and 9 s (24 k-points) on 16 vCPUs (AMD EPYC).", "r²SCAN+U+rVV10 search for the lowest filling of the orbitals, 3 runs (9 atoms, 2×2×2 k-mesh, spin-polarised, light settings): 24 s to 4.5 min each on 4 vCPUs (Intel Xeon), summing to 8.4 min.", "r²SCAN+U+rVV10 relaxation (9 atoms, 3×3×3 k-mesh, spin-polarised, 7 steps): 2.6 min on 4 vCPUs (Intel Xeon).", "r²SCAN+U+rVV10 relaxation, 5 runs (spin-polarised): from 18 s (9 atoms, 5×5×5 k-mesh, 2 steps) to 98 s (9 atoms, 48 k-points, 6 steps) on 16 vCPUs, summing to 5.2 min.", "r²SCAN+U+rVV10 single point with band energies, 2 runs (9 atoms, 144 k-points, spin-polarised): 11 s (bands at 9 k-points) and 14 s (bands at 63 k-points) on 16 vCPUs (AMD EPYC).", "r²SCAN+U+rVV10 single point with band energies (9 atoms, 3×3×3 k-mesh, bands at 12 k-points, spin-polarised): 62 s on 4 vCPUs (Intel Xeon).", "r²SCAN+U+rVV10+SOC single point with band energies (9 atoms, 3×3×3 k-mesh, bands at 12 k-points): 78 s on 16 vCPUs (Intel Xeon).", "Together these used 3.3 vCPU-hours."]}}